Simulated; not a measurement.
{"series": "Loss of OH from Zr(OH)ₙ as a radical, in the gas", "what_changes": "the number of ligands, n", "about": "These values are gathered from the members' own records, and the series may have further members that aren't given here. A pair of members is compared in the methods that have both. The methods disagree on it if two put it in opposite orders, each by more than any stated margin, and it's otherwise too close to tell if one is within that margin. Signs are counted likewise. A percentage is null where the mean size is within the margin. Agreement between methods doesn't show that they're right.", "quantities": [{"quantity": "the reaction's enthalpy at 298 K, in kJ/mol", "methods_and_checks": ["Single points, in Gaussian bases, on PBE0-D3(BJ) structures, with shared vibrational and spin–orbit terms. CCSD(T) is in a triple-zeta basis, with MP2's correction to quadruple zeta. A member may never have been made. The check that follows covers only the members that are marked as within it. On 30 measured transition metals' bond enthalpies (nearly all to F, Cl or methyl, and none of them to Zr or Hf), ωB97M-V is off by a mean of 18 kJ/mol (4.8%), and passes the marks that were set beforehand."], "members": [{"member": "Zr(OH)4", "ωB97M-V": 519.2, "PBE0-D3(BJ)": 504.3, "r²SCAN-D4": 506.3, "ωB97M(2)": 517.5, "CCSD(T)": 517.1}, {"member": "Zr(OH)3", "note": "In ωB97M-V, Zr(OH)2 is a mixture of spins (⟨S²⟩ is 0.60, against 0.00 for a pure singlet), and its energy isn't corrected for that. The methods disagree on the spin of Zr(OH)2: the triplet is lower in PBE0-D3(BJ) and r²SCAN-D4 and ωB97M(2). Every value is for the singlet.", "ωB97M-V": 551.5, "PBE0-D3(BJ)": 544.6, "r²SCAN-D4": 547.5, "ωB97M(2)": 559.0, "CCSD(T)": 551.3}, {"member": "Zr(OH)2", "note": "In ωB97M-V, Zr(OH)2 is a mixture of spins (⟨S²⟩ is 0.60, against 0.00 for a pure singlet), and its energy isn't corrected for that. The methods disagree on the spin of Zr(OH)2: the triplet is lower in PBE0-D3(BJ) and r²SCAN-D4 and ωB97M(2). Every value is for the singlet.", "ωB97M-V": 529.1, "PBE0-D3(BJ)": 531.2, "r²SCAN-D4": 536.2, "ωB97M(2)": 533.4, "CCSD(T)": 526.3}, {"member": "Zr(OH)", "note": "Zr has a degenerate ground state, whose spin–orbit lowering (about 9 kJ/mol to first order) is treated only roughly, and may be missed in part or wholly. Every method shares that error. The methods disagree on the spin of Zr: the quintet is lower in PBE0-D3(BJ) and r²SCAN-D4. Every value is for the triplet.", "ωB97M-V": 503.7, "PBE0-D3(BJ)": 501.2, "r²SCAN-D4": 502.5, "ωB97M(2)": 508.0, "CCSD(T)": 508.5}], "agreement": {"margin": 4.0, "all methods": {"on_each_member's_sign": {"agree": 4, "disagree": 0}, "on_each_pair's_order": {"agree": 5, "disagree": 0, "too_close_to_tell": 1}}, "PBE0-D3(BJ) against ωB97M-V": {"on_each_member's_sign": {"agree": 4, "disagree": 0}, "on_each_pair's_order": {"agree": 5, "disagree": 0, "too_close_to_tell": 1}, "mean_difference": -5.55, "mean_absolute_difference_as_percent_of_the_mean_size": 1.3, "mean_absolute_difference_in_changes_between_members_as_percent_of_their_mean_size": 36.1}, "r²SCAN-D4 against ωB97M-V": {"on_each_member's_sign": {"agree": 4, "disagree": 0}, "on_each_pair's_order": {"agree": 5, "disagree": 0, "too_close_to_tell": 1}, "mean_difference": -2.75, "mean_absolute_difference_as_percent_of_the_mean_size": 1.2, "mean_absolute_difference_in_changes_between_members_as_percent_of_their_mean_size": 41.0}, "ωB97M(2) against ωB97M-V": {"on_each_member's_sign": {"agree": 4, "disagree": 0}, "on_each_pair's_order": {"agree": 6, "disagree": 0}, "mean_difference": 3.6, "mean_absolute_difference_as_percent_of_the_mean_size": 0.8, "mean_absolute_difference_in_changes_between_members_as_percent_of_their_mean_size": 18.0}, "CCSD(T) against ωB97M-V": {"on_each_member's_sign": {"agree": 4, "disagree": 0}, "on_each_pair's_order": {"agree": 6, "disagree": 0}, "mean_difference": -0.075, "mean_absolute_difference_as_percent_of_the_mean_size": 0.5, "mean_absolute_difference_in_changes_between_members_as_percent_of_their_mean_size": 16.1}}}, {"quantity": "the length of the bond that breaks, in Å", "methods_and_checks": ["Relaxed in PBE0-D3(BJ), in the DFT code. On 33 measured gas-phase bond lengths, PBE0-D3(BJ) is off by a mean of 0.009 Å (0.5%), and passes the marks that were set beforehand."], "members": [{"member": "Zr(OH)4", "PBE0-D3(BJ)": 1.932}, {"member": "Zr(OH)3", "PBE0-D3(BJ)": 1.923}, {"member": "Zr(OH)2", "PBE0-D3(BJ)": 1.912}, {"member": "Zr(OH)", "PBE0-D3(BJ)": 1.857}]}]}